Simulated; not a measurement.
{"formula": "HfTiCu4Al2", "space_group": "P4/mmm", "property": "orbital make-up of the electronic states", "method": {"name": "r²SCAN, with Löwdin's projections of the states", "program": "our DFT code", "known_error": "In our tests on 61 crystals, our DFT code and VASP agreed within 0.05 eV on a centre and 1 point on a share nine times in ten, but another choice of orbitals often changes a share by 10 to 60% of itself, and typically moves a centre by 0.1 eV, or by 0.3 for an early metal's d and 0.7 for a metal's p."}, "notes": ["Our DFT code projects the states on free atoms' orbitals, made orthogonal by Löwdin's method, and our own script averages over energy, so counts and shares are approximate.", "A shell's centre is the mean energy of the middle 80% of its filled states, over all its element's atoms, and its marks are the means around their 10% and 90% points. Its count includes its share of the bonds, so a formally empty shell has one too.", "Energies are from the Fermi level, and states are counted down to −12 eV, or −17 for Hf 5d, Ti 3d and Al 3p. A shell may have gaps between its marks, so its centre is a mean and needn't be a level. Weight in a distant band can pull a mark far out, and the centre too.", "Densities of states are of both spins, and are converged to about 5%, except beside narrow peaks and in dips. Those at the Fermi level are averaged over about 0.1 eV, so beside a steep edge they take in its tail.", "The rest of the states lies in shells that aren't named, such as most elements' outer s, or in no orbital, as between the atoms. Most metals' empty p shells aren't projected on, so their neighbours' counts and shares take in part of that weight.", "These states are calculated without spin–orbit coupling, which would split Hf 5d."], "values": {"filled_shells": {"Hf 5d": {"electrons_per_atom": 3.5, "centre_eV": -3.1, "lower_mark_eV": -6.2, "upper_mark_eV": -0.7}, "Ti 3d": {"electrons_per_atom": 3.1, "centre_eV": -2.38, "lower_mark_eV": -5.4, "upper_mark_eV": -0.4}, "Cu 3d": {"electrons_per_atom": 9.7, "centre_eV": -4.03, "lower_mark_eV": -4.9, "upper_mark_eV": -3.0}, "Al 3p": {"electrons_per_atom": 2.8, "centre_eV": -3.67, "lower_mark_eV": -6.7, "upper_mark_eV": -1.1}}, "states_at_the_fermi_level_per_eV_per_atom": 0.34, "mean_states_per_eV_per_atom_in_ranges_from_the_fermi_level": {"−1.5 to 0 eV": 0.38, "−0.3 to 0 eV": 0.29, "0 to 0.3 eV": 0.45, "0 to 1.5 eV": 0.69}, "shares_at_the_fermi_level_percent": {"Ti 3d": 38, "Hf 5d": 21, "Al 3p": 13, "Cu 3d": 12, "the rest": 16}, "states_at_the_fermi_level_per_eV_per_atom_of_its_element": {"Hf 5d": 0.58, "Ti 3d": 1.04, "Cu 3d": 0.084, "Al 3p": 0.18}}, "structure": {"cell": {"a": 4.294, "c": 6.075}, "sites": [["Hf", "1a", 0, 0, 0], ["Ti", "1d", 0.5, 0.5, 0.5], ["Cu", "4i", 0, 0.5, 0.2626], ["Al", "1b", 0, 0, 0.5], ["Al", "1c", 0.5, 0.5, 0]], "relaxed_in": "r²SCAN", "starting_structure": "a calculated one from the Open Quantum Materials Database"}, "ground_state": {"method": "r²SCAN", "program": "our DFT code", "energy_above_hull_meV_per_atom": 14, "magnetic_order": "none"}, "notes_on_the_results": {"notes": ["Within 1.5 eV of the Fermi level the density of states, per eV and atom and averaged over about 0.1 eV, is highest (1.11) at +0.85 eV. Within 1.5 eV of the Fermi level it is lowest (0.23) at −0.50 eV."]}, "run_times": {"this_property": ["Our DFT code, r²SCAN single point with density of states (8 atoms, 384 k-points, 2,475-point k-mesh for the density of states): 42 s on 4 vCPUs (AMD EPYC)."]}}